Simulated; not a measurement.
{"formula": "IrPt", "space_group": "P4/nmm", "property": "plasma frequency and Fermi velocity", "method": {"name": "r²SCAN", "program": "The DFT code and BoltzTraP2 26.3.1", "known_error": "In our tests on 28 metals, its plasma frequencies missed the measured ones by 13% in the median and were mostly too high, most of all in the magnets Fe and FeSn, at 1.7 and 2.6 times the measured."}, "notes": ["BoltzTraP2 interpolated the bands from 767 irreducible k-points. The sums over the Fermi surface are at 300 K, without spin–orbit coupling. The plasma frequency is Drude's, unscreened. All electrons are taken to have one mean free path λ, which isn't calculated. Correlations that make electrons heavier are left out."], "values": {"plasma_frequency_eV": 7.57, "rms_fermi_velocity_1e5_m_per_s": 5.95, "resistivity_times_mean_free_path_1e-16_ohm_m2": 5.38, "lowest_plasma_frequency_eV": 6.61, "highest_plasma_frequency_eV": 8.01, "resistivity_times_mean_free_path_along_best_axis_1e-16_ohm_m2": 4.68, "resistivity_times_mean_free_path_along_worst_axis_1e-16_ohm_m2": 7.67}, "structure": {"origin_choice": 2, "cell": {"a": 2.744, "c": 7.844}, "sites": [["Ir", "2c", 0.25, 0.25, 0.1151], ["Pt", "2c", 0.25, 0.25, 0.6329]], "relaxed_in": "r²SCAN", "starting_structure": "a calculated one from the Alexandria database"}, "ground_state": {"method": "r²SCAN", "program": "dft", "energy_above_hull_meV_per_atom": 15, "magnetic_order": "none"}, "notes_on_the_results": {"notes": ["The plasma frequency is 8.01 eV in the ab plane and 6.61 along c, with a root mean square of 7.57. On their own k-mesh, these sums have 0.92 states per eV and atom at the Fermi level.", "The resistivity times λ is 4.68 × 10⁻¹⁶ Ω m² in the ab plane and 7.67 along c, with a harmonic mean of 5.38."]}, "run_times": {"this_property": ["r²SCAN single point with band energies, 5 runs (4 atoms, 726 k-points): from 8 s (bands at 126 k-points) to 15 s (bands at 767 k-points) on 4 vCPUs (AMD EPYC), summing to 53 s.", "BoltzTraP2, band interpolation and Boltzmann transport, 3 runs (4 atoms, 12 bands): from 14 s (126 irreducible k-points) to 23 s (767 irreducible k-points) on 4 vCPUs (AMD EPYC), summing to 53 s.", "Together these used 7.1 vCPU-minutes."]}}